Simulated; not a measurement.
{"material": "amorphous Hf₂Tb₂O₇ on monolayer MoS₂", "family": "amorphous insulators on monolayer channels", "design": {"channel": "MoS2", "host": "Hf", "guest": "Tb", "share": 0.5, "nitrogen": 0}, "what": "one periodic stack of amorphous Hf₂Tb₂O₇ and monolayer MoS₂, with two interfaces", "formula": "Hf20Mo12Tb20H8O74S24", "method": "A stack is periodic, with one perfect trigonal prismatic sheet of 12 formula units between the two faces of a film of the insulator. The film was melted and quenched alone by the learned potential PET-MAD, with every mass set to 25 u, and four hydrogens on each face, which extra anions balance (two H₂O in an oxide). Restraints kept it within 21 Å, the anions apart, and each hydrogen on an anion near its face. That potential, with D3's dispersion, laid the sheet on the film and set the stack's height. Then r²SCAN+rVV10 relaxed its atoms for up to about eight steps at Γ, and r²SCAN at one other k-point lined up the sheet and the film's middle by the potentials at their atoms. The insulator's edges are medians over 6 cells of the glass alone, which PET-MAD quenched and r²SCAN relaxed. They are from PBE0 with 1/ε∞ of exact exchange, in one snapshot of PET-MAD's zero-point and 300 K vibrations. The sheet is cut from the 2H crystal, as r²SCAN+rVV10 relaxes that. Its edges are the free sheet's in HSE06, each moved as spin–orbit coupling moves r²SCAN's. The code is our DFT code, but for the crystal, the spin–orbit shifts and the glass's ε∞, which are VASP's.", "check_against_measurements": {"summary": "This method failed its check, against 20 barriers for holes by photoemission on MoS₂ and WS₂ of one or more layers. A change of insulator was 1.31 eV off (root mean square), where 0.5 was allowed and predicting no change gives 1.28. The values were 1.0 eV off, and the worst, one each of TiO₂ and ZnO, 2.5 eV. Three changes of channel on silica were 0.95 eV off, against 0.57. Six conduction edges by internal photoemission were from 0.4 eV too low to 1.4 eV too high. These figures are from before hydrogen was tethered to the anions in the melt. The channel's gap, which the barrier for electrons subtracts, is unchecked, as are the density, the permittivity and the bonds.", "properties": {}}, "known_limit": "Where our DFT code holds a lanthanide's 4f shell in the core, it uses pslibrary's PAW files with an added f projector. That projector was set by agreement with VASP, so a repeat in VASP isn't wholly independent.", "caveats": ["The barriers rest on the dipoles of the film's faces, which the potential and the assumed amount of hydrogen set, and the standard errors leave that out. The potential feels no long-range field, and nothing keeps a film unpolarised. So a stack's barriers are for the film's middle, between faces whose own can differ by 2 eV. An insulator that is grown on a sheet may meet it quite differently, and its screening of the sheet's gap isn't included.", "A stack has a gap if r²SCAN gives it over 0.3 eV at its one k-point. The others are averaged in, and the mean is unsound if they are the majority.", "The learned potential treated Tb as Y. DFT has Tb with its 4f shell in the core, so the edges leave out any 4f levels.", "By our own rule, a cell is partly crystallised if its cations' strongest Bragg peak is over half a perfect crystal's. Glassy ones have 0.15 to 0.4 of it, and some lie between.", "The hybrid's gaps of these glasses can miss those of real films by about 2 eV either way. Silica's is 9.9 eV against a measured 8.9 (Afanas'ev and Stesmans, 2000).", "The quick quench leaves defects in some films, such as molecules of water, or silicon with under four anions."], "against_photoemission": "This very pair wasn't compared. In the check's Hf₀.₆₄Al₀.₃₆O₁.₈₂ on multilayer MoS₂, the barrier for holes is 0.34 eV below one group's measured value. In the check's HfO₂ on multilayer MoS₂, the barrier for holes is 0.19 eV above the median of 2 series of measurements (whose values span 0.2 eV). This design may miss by another amount.", "this_stack": {"electron_barrier_ev": 3.472, "hole_barrier_ev": 0.453, "r2scan_gap_at_one_k_point_ev": 1.586}, "mean_of_all_stacks": {"electron_barrier_ev": 3.179, "hole_barrier_ev": 0.745, "percent_with_a_gap": 100.0}, "partly_crystallised": false, "strongest_bragg_peak_of_the_cations": 0.359, "closest_pair_across_without_hydrogen": {"atoms": "S–O", "angstrom": 3.02}, "hydrogens_on_no_anion": 0, "oxygens_with_two_or_more_hydrogens": 0, "quench_ps": 14.7, "structure_from_learned_potential": {"lattice_angstrom": [[11.0, 0.0, 0.0], [-5.5, 9.526, 0.0], [0.0, 0.0, 25.585]], "sites_fractional": [["Mo", 0.1754, 0.6711, 0.0574], ["S", 0.8412, 0.3377, 0.9964], ["S", 0.8428, 0.3397, 0.1181], ["Mo", 0.3427, 0.0085, 0.0586], ["S", 0.0098, 0.6729, 0.9964], ["S", 0.0101, 0.6722, 0.117], ["Mo", 0.1747, 0.1728, 0.0573], ["S", 0.8419, 0.8396, 0.9968], ["S", 0.8427, 0.84, 0.1182], ["Mo", 0.3423, 0.5054, 0.0576], ["S", 0.0082, 0.172, 0.9966], ["S", 0.0086, 0.1733, 0.118], ["Mo", 0.5112, 0.8397, 0.0589], ["S", 0.1761, 0.5056, 0.9963], ["S", 0.1746, 0.5048, 0.1181], ["Mo", 0.5092, 0.3392, 0.0577], ["S", 0.1767, 0.0065, 0.9968], ["S", 0.1733, 0.0068, 0.118], ["Mo", 0.6758, 0.6725, 0.0578], ["S", 0.3426, 0.339, 0.9971], ["S", 0.3419, 0.3388, 0.1181], ["Mo", 0.8424, 0.0066, 0.0576], ["S", 0.5093, 0.6736, 0.9974], ["S", 0.509, 0.6715, 0.1191], ["Mo", 0.6755, 0.1728, 0.0579], ["S", 0.3447, 0.8416, 0.0001], ["S", 0.3416, 0.8385, 0.1187], ["Mo", 0.8421, 0.505, 0.057], ["S", 0.509, 0.1726, 0.9972], ["S", 0.5104, 0.1749, 0.1189], ["Mo", 0.0089, 0.8395, 0.0571], ["S", 0.6751, 0.506, 0.9968], ["S", 0.6764, 0.506, 0.1183], ["Mo", 0.0083, 0.3383, 0.057], ["S", 0.675, 0.0059, 0.9974], ["S", 0.6772, 0.0078, 0.119], ["O", 0.9534, 0.1039, 0.7379], ["O", 0.3762, 0.4794, 0.8736], ["O", 0.1314, 0.3584, 0.6065], ["Tb", 0.5718, 0.3725, 0.3122], ["O", 0.6431, 0.8355, 0.6722], ["O", 0.6876, 0.7016, 0.4912], ["O", 0.8208, 0.1016, 0.6534], ["Hf", 0.4632, 0.8827, 0.3815], ["O", 0.2137, 0.1453, 0.4042], ["O", 0.3345, 0.8089, 0.8852], ["O", 0.929, 0.9478, 0.4272], ["Tb", 0.1762, 0.6181, 0.313], ["O", 0.5985, 0.6001, 0.7294], ["O", 0.6831, 0.8607, 0.2891], ["O", 0.6603, 0.5978, 0.2887], ["O", 0.4214, 0.6301, 0.7895], ["Hf", 0.9759, 0.528, 0.5408], ["Hf", 0.2453, 0.5727, 0.4395], ["Tb", 0.1965, 0.3008, 0.3374], ["Tb", 0.8633, 0.4145, 0.6542], ["O", 0.3945, 0.8002, 0.4546], ["O", 0.3964, 0.2825, 0.6009], ["Tb", 0.2987, 0.894, 0.5101], ["O", 0.9143, 0.8524, 0.7421], ["Hf", 0.2775, 0.0888, 0.634], ["O", 0.7674, 0.5346, 0.7923], ["O", 0.1331, 0.2055, 0.5147], ["O", 0.4796, 0.0969, 0.4778], ["O", 0.7209, 0.4918, 0.6653], ["O", 0.9204, 0.9235, 0.5384], ["Tb", 0.3335, 0.38, 0.5403], ["O", 0.6667, 0.0126, 0.3715], ["Hf", 0.8022, 0.9299, 0.3633], ["Hf", 0.9994, 0.8524, 0.5957], ["O", 0.8898, 0.1679, 0.4823], ["Tb", 0.8269, 0.2382, 0.3295], ["O", 0.3968, 0.857, 0.3071], ["O", 0.826, 0.4788, 0.3238], ["O", 0.9561, 0.136, 0.3564], ["O", 0.1624, 0.3673, 0.4158], ["Tb", 0.1861, 0.7769, 0.7103], ["O", 0.9425, 0.6935, 0.5421], ["O", 0.4324, 0.4607, 0.3486], ["Hf", 0.794, 0.1529, 0.7327], ["O", 0.1082, 0.8456, 0.4585], ["O", 0.2069, 0.9744, 0.5669], ["O", 0.8304, 0.4508, 0.4827], ["Hf", 0.873, 0.4944, 0.4057], ["O", 0.2227, 0.7421, 0.7925], ["Hf", 0.5177, 0.6513, 0.3151], ["O", 0.4021, 0.562, 0.4736], ["O", 0.3961, 0.8232, 0.5703], ["Hf", 0.8575, 0.9379, 0.68], ["Tb", 0.1113, 0.9139, 0.3809], ["Tb", 0.4974, 0.4171, 0.6687], ["O", 0.0174, 0.0426, 0.6277], ["Hf", 0.0477, 0.1692, 0.4464], ["O", 0.0827, 0.7535, 0.3192], ["O", 0.0562, 0.5922, 0.6146], ["O", 0.298, 0.9922, 0.7531], ["O", 0.8022, 0.2884, 0.4047], ["Hf", 0.2929, 0.9241, 0.8296], ["O", 0.6852, 0.2221, 0.6863], ["Tb", 0.4868, 0.4609, 0.7993], ["Tb", 0.1317, 0.3055, 0.6879], ["O", 0.6787, 0.0158, 0.5537], ["O", 0.5866, 0.351, 0.3945], ["Hf", 0.5135, 0.1381, 0.7383], ["O", 0.6157, 0.7468, 0.3831], ["O", 0.1547, 0.9767, 0.8407], ["O", 0.3491, 0.1925, 0.3044], ["Tb", 0.2596, 0.6004, 0.8456], ["Hf", 0.4171, 0.1956, 0.428], ["O", 0.0374, 0.476, 0.8371], ["Hf", 0.805, 0.6442, 0.7229], ["O", 0.3557, 0.7567, 0.6776], ["O", 0.0644, 0.3883, 0.3066], ["Hf", 0.405, 0.0441, 0.2908], ["O", 0.2455, 0.2937, 0.7892], ["O", 0.9668, 0.5988, 0.7226], ["O", 0.605, 0.1897, 0.2911], ["O", 0.43, 0.0634, 0.6618], ["Tb", 0.5763, 0.9827, 0.6329], ["O", 0.7488, 0.2532, 0.7896], ["O", 0.4457, 0.5914, 0.5777], ["Tb", 0.7224, 0.2084, 0.4928], ["Hf", 0.901, 0.454, 0.7857], ["O", 0.9221, 0.8672, 0.3256], ["O", 0.3479, 0.6559, 0.3672], ["Hf", 0.8938, 0.7878, 0.4807], ["O", 0.351, 0.5895, 0.2636], ["O", 0.319, 0.9808, 0.2218], ["O", 0.9132, 0.6943, 0.2226], ["O", 0.592, 0.9946, 0.7398], ["O", 0.3644, 0.004, 0.3778], ["O", 0.2449, 0.1917, 0.6933], ["O", 0.9656, 0.3614, 0.7217], ["O", 0.8246, 0.6509, 0.4115], ["O", 0.0791, 0.5761, 0.3987], ["O", 0.4996, 0.3125, 0.7436], ["O", 0.1255, 0.8939, 0.6622], ["Hf", 0.8799, 0.6796, 0.2972], ["O", 0.841, 0.7619, 0.647], ["Tb", 0.1259, 0.0539, 0.7664], ["O", 0.4869, 0.1056, 0.8241], ["Tb", 0.9358, 0.1437, 0.5686], ["O", 0.1619, 0.5812, 0.5111], ["Tb", 0.2713, 0.6064, 0.6094], ["Hf", 0.4772, 0.6973, 0.7171], ["O", 0.3456, 0.5081, 0.6839], ["O", 0.8516, 0.3319, 0.5696], ["O", 0.4441, 0.3418, 0.4775], ["Tb", 0.5406, 0.7673, 0.5235], ["Tb", 0.5731, 0.544, 0.4319], ["H", 0.0033, 0.7502, 0.2064], ["H", 0.2881, 0.0267, 0.1978], ["H", 0.3534, 0.5864, 0.2261], ["H", 0.7332, 0.8571, 0.2589], ["H", 0.2131, 0.3084, 0.8223], ["H", 0.3588, 0.8314, 0.9217], ["H", 0.3664, 0.4357, 0.9072], ["H", 0.5802, 0.1357, 0.837]]}, "structure_after_r2scan": {"lattice_angstrom": [[11.0, 0.0, 0.0], [-5.5, 9.526, 0.0], [0.0, 0.0, 25.585]], "sites_fractional": [["Mo", 0.2481, 0.7254, 0.0609], ["S", 0.9133, 0.3911, 0.9999], ["S", 0.9147, 0.3923, 0.1221], ["Mo", 0.4147, 0.0592, 0.0613], ["S", 0.0814, 0.7248, 0.9994], ["S", 0.0822, 0.7255, 0.1215], ["Mo", 0.2472, 0.2257, 0.0601], ["S", 0.9139, 0.8911, 0.9997], ["S", 0.9147, 0.8912, 0.1219], ["Mo", 0.4146, 0.5586, 0.0606], ["S", 0.08, 0.225, 0.9993], ["S", 0.0812, 0.2254, 0.1216], ["Mo", 0.5823, 0.8917, 0.0616], ["S", 0.2476, 0.5588, 0.9994], ["S", 0.2477, 0.5583, 0.1217], ["Mo", 0.5811, 0.3916, 0.0605], ["S", 0.2482, 0.0583, 0.9994], ["S", 0.2467, 0.06, 0.1207], ["Mo", 0.7477, 0.7244, 0.061], ["S", 0.4147, 0.3923, 0.9994], ["S", 0.414, 0.3915, 0.1215], ["Mo", 0.9146, 0.0582, 0.0608], ["S", 0.5816, 0.7256, 1.0], ["S", 0.5811, 0.7239, 0.1223], ["Mo", 0.7476, 0.225, 0.0613], ["S", 0.4167, 0.8933, 0.0016], ["S", 0.4149, 0.8919, 0.1224], ["Mo", 0.9145, 0.5585, 0.0609], ["S", 0.5813, 0.2246, 1.0], ["S", 0.5809, 0.2256, 0.1223], ["Mo", 0.0809, 0.8913, 0.0604], ["S", 0.748, 0.5583, 0.9996], ["S", 0.747, 0.5572, 0.1217], ["Mo", 0.0805, 0.3916, 0.0606], ["S", 0.7475, 0.0583, 0.0002], ["S", 0.7489, 0.0586, 0.1225], ["O", 0.9157, 0.0731, 0.7399], ["O", 0.3519, 0.469, 0.8696], ["O", 0.1084, 0.3406, 0.6093], ["Tb", 0.5507, 0.3503, 0.3115], ["O", 0.6125, 0.8095, 0.6561], ["O", 0.6656, 0.6706, 0.4924], ["O", 0.7906, 0.085, 0.6551], ["Hf", 0.4426, 0.8585, 0.3817], ["O", 0.19, 0.1237, 0.4039], ["O", 0.3435, 0.8299, 0.8844], ["O", 0.9065, 0.9233, 0.4263], ["Tb", 0.1529, 0.594, 0.3134], ["O", 0.5955, 0.6185, 0.7282], ["O", 0.6621, 0.8407, 0.2886], ["O", 0.6391, 0.5781, 0.2876], ["O", 0.4002, 0.6259, 0.7881], ["Hf", 0.9564, 0.5074, 0.5422], ["Hf", 0.2242, 0.5531, 0.4404], ["Tb", 0.176, 0.2786, 0.3386], ["Tb", 0.8426, 0.3848, 0.6551], ["O", 0.3694, 0.7786, 0.4541], ["O", 0.3705, 0.2847, 0.6034], ["Tb", 0.273, 0.8745, 0.511], ["O", 0.9082, 0.8332, 0.7371], ["Hf", 0.2489, 0.0843, 0.6302], ["O", 0.7397, 0.5048, 0.7882], ["O", 0.1026, 0.1822, 0.5159], ["O", 0.4535, 0.075, 0.4771], ["O", 0.7071, 0.4742, 0.6638], ["O", 0.892, 0.9005, 0.5349], ["Tb", 0.3014, 0.3625, 0.5375], ["O", 0.6454, 0.9924, 0.3718], ["Hf", 0.7801, 0.9085, 0.3634], ["Hf", 0.9737, 0.8342, 0.5945], ["O", 0.8629, 0.144, 0.4803], ["Tb", 0.8039, 0.2163, 0.3289], ["O", 0.3794, 0.8331, 0.3068], ["O", 0.8027, 0.4551, 0.3231], ["O", 0.9335, 0.1144, 0.3579], ["O", 0.1438, 0.3458, 0.418], ["Tb", 0.1627, 0.7681, 0.7108], ["O", 0.9301, 0.6774, 0.5415], ["O", 0.4141, 0.4408, 0.3483], ["Hf", 0.763, 0.1245, 0.7386], ["O", 0.0852, 0.8196, 0.4568], ["O", 0.1835, 0.9724, 0.5621], ["O", 0.8128, 0.4363, 0.4824], ["Hf", 0.8529, 0.4748, 0.4055], ["O", 0.2186, 0.7512, 0.794], ["Hf", 0.4961, 0.6312, 0.3149], ["O", 0.3837, 0.547, 0.4752], ["O", 0.374, 0.7996, 0.5696], ["Hf", 0.8257, 0.9169, 0.6782], ["Tb", 0.0868, 0.8926, 0.3801], ["Tb", 0.506, 0.4778, 0.6489], ["O", 0.9789, 0.0142, 0.6257], ["Hf", 0.0215, 0.1446, 0.4467], ["O", 0.0581, 0.7292, 0.3201], ["O", 0.0334, 0.5661, 0.6156], ["O", 0.2742, 0.9885, 0.7499], ["O", 0.78, 0.2696, 0.4044], ["Hf", 0.2955, 0.9388, 0.8264], ["O", 0.6526, 0.1946, 0.6942], ["Tb", 0.4553, 0.4584, 0.7894], ["Tb", 0.1219, 0.3015, 0.6934], ["O", 0.6533, 0.002, 0.5513], ["O", 0.5636, 0.3277, 0.3946], ["Hf", 0.4723, 0.1577, 0.7278], ["O", 0.5906, 0.728, 0.3834], ["O", 0.1517, 0.9772, 0.8434], ["O", 0.3261, 0.1685, 0.3049], ["Tb", 0.252, 0.6107, 0.8467], ["Hf", 0.3925, 0.1734, 0.4273], ["O", 0.0288, 0.4795, 0.8375], ["Hf", 0.7882, 0.6234, 0.7217], ["O", 0.3408, 0.7593, 0.6779], ["O", 0.0409, 0.3639, 0.307], ["Hf", 0.3806, 0.0182, 0.2923], ["O", 0.2122, 0.2865, 0.7826], ["O", 0.9507, 0.5783, 0.7235], ["O", 0.5796, 0.1637, 0.2895], ["O", 0.4063, 0.0626, 0.6557], ["Tb", 0.5518, 0.9704, 0.6296], ["O", 0.7375, 0.2321, 0.7973], ["O", 0.4336, 0.5702, 0.5809], ["Tb", 0.6983, 0.1898, 0.4922], ["Hf", 0.8836, 0.4348, 0.7867], ["O", 0.8983, 0.8456, 0.3241], ["O", 0.3254, 0.6305, 0.3673], ["Hf", 0.8716, 0.764, 0.4802], ["O", 0.3274, 0.5634, 0.2638], ["O", 0.2696, 0.9403, 0.2266], ["O", 0.9054, 0.6798, 0.2225], ["O", 0.5852, 0.9346, 0.7424], ["O", 0.3424, 0.9809, 0.3762], ["O", 0.1872, 0.1458, 0.6936], ["O", 0.9386, 0.3357, 0.7251], ["O", 0.8023, 0.6309, 0.4079], ["O", 0.0586, 0.5529, 0.3985], ["O", 0.4613, 0.3251, 0.7249], ["O", 0.1113, 0.874, 0.6535], ["Hf", 0.858, 0.6576, 0.2974], ["O", 0.8126, 0.7393, 0.645], ["Tb", 0.0905, 0.0339, 0.7682], ["O", 0.4777, 0.133, 0.8124], ["Tb", 0.9107, 0.1295, 0.5693], ["O", 0.1387, 0.5513, 0.5121], ["Tb", 0.2542, 0.5914, 0.6138], ["Hf", 0.4769, 0.7252, 0.7198], ["O", 0.3295, 0.509, 0.6859], ["O", 0.8284, 0.3085, 0.5691], ["O", 0.4151, 0.3179, 0.4767], ["Tb", 0.527, 0.7515, 0.5253], ["Tb", 0.5494, 0.5209, 0.4313], ["H", 0.0028, 0.7443, 0.2143], ["H", 0.243, 0.997, 0.2064], ["H", 0.3275, 0.5618, 0.2262], ["H", 0.7175, 0.8337, 0.2608], ["H", 0.1808, 0.3089, 0.8147], ["H", 0.3891, 0.8643, 0.9177], ["H", 0.3355, 0.4109, 0.8999], ["H", 0.5808, 0.1692, 0.8186]]}, "definitions": "The barrier for holes is the channel's valence edge less the insulator's, and that for electrons is the insulator's conduction edge less the channel's. By our own rule, the glass's valence edge passes over one filled level for every 20 anions, which in oxides usually puts it 0.2 to 0.7 eV under the highest, and with nitrogen can put it further. Its conduction edge passes over up to as many empty levels that are spread over fewer than ten atoms.", "run_times": ["r²SCAN and HSE06 on the channel in our DFT code, 2 runs (3 to 12 atoms): 8 to 30 s each on 16 vCPUs (AMD EPYC, Intel Xeon).", "melt, quench and vibrations of the glass with PET-MAD, 6 runs (99 atoms): 1,661 to 1,949 s each on 4 vCPUs (AMD EPYC).", "r²SCAN relaxation of the glass in our DFT code, 6 runs (99 atoms): 117 to 983 s each on 16 vCPUs (AMD EPYC, Intel Xeon).", "levels of the glass in our DFT code, once with HSE06 and twice with dielectric-dependent PBE0, 6 runs (99 atoms): 325 to 671 s each on 16 vCPUs (AMD EPYC, Intel Xeon).", "melt and quench of the film with PET-MAD, 16 runs (122 atoms): 697 to 2,411 s each on 4 vCPUs (AMD EPYC, Intel Xeon).", "relaxation of the sheet on the film with PET-MAD and D3, 16 runs (158 atoms): 283 to 1,664 s each on 4 vCPUs (AMD EPYC, Intel Xeon).", "r²SCAN+rVV10 relaxation of the stack in our DFT code, 16 runs (158 atoms): 76 to 209 s each on 16 vCPUs (AMD EPYC)."]}